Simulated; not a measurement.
{"formula": "TlPdF4", "space_group": "C2/c", "property": "magnetic ground state among collinear orders", "method": {"name": "r²SCAN", "program": "dft", "known_error": "On insulators without a U in our tests, it told rightly whether a magnet has a net moment or is an antiferromagnet in 124 of 135, missed measured ordered moments by 0.4 μB on average, and gave an order to 9 of 22 that really have none. Its competing phases and elements may have used any of our builds. Put on one zero, their energies agreed within 0.13 meV per atom in nine of ten, but about one magnetic run in fifty ended in another state."}, "notes": ["The moments are spins alone, and a site's is that within a sphere whose radius is about 0.4 of its atom's shortest bond.", "A label such as F2 counts that element's sites, in the structure's order.", "The values with spin–orbit coupling rest on a further run, with no atom moved and the spins started along c. All the others leave it out."], "caution": "Some of these results are doubtful; see the notes after them.", "structure": {"cell": {"a": 13.335, "b": 5.362, "c": 5.584, "beta": 110.14}, "sites": [["Tl", "4e", 0, 0.2195, 0.25], ["Pd", "4c", 0.25, 0.25, 0], ["F", "8f", 0.106, 0.3728, 0.9292], ["F", "8f", 0.1993, 0.0734, 0.6655]], "relaxed_in": "r²SCAN", "starting_structure": "a calculated one from the Alexandria database"}, "values": {"magnetic_order": "antiferromagnetic", "kind_of_order_is_decided_in_this_method": true, "net_moment_μB_per_formula_unit": 0.0, "site_moments_μB": {"Pd": [0.54, -0.54], "F2": [0.06, -0.06]}, "with_spin_orbit": {"sizes_of_spin_moments_μB": {"Pd": 0.54}}, "without_it_on_the_same_k_points": {"sizes_of_spin_moments_μB": {"Pd": 0.54}}, "list_of_orders": [{"order": "the ground state's order (spins opposed in all of the Pd–Pd pairs at 3.87 Å and none at 6.28 Å)", "energy_meV_per_magnetic_atom": -35}, {"order": "spins opposed in all of the Pd–Pd pairs at 3.87 Å and all at 6.28 Å", "energy_meV_per_magnetic_atom": -34}, {"order": "spins opposed in half of the Pd–Pd pairs at 3.87 Å and all at 6.28 Å", "energy_meV_per_magnetic_atom": -16.3}, {"order": "spins opposed in half of the Pd–Pd pairs at 3.87 Å and none at 6.28 Å", "energy_meV_per_magnetic_atom": -16.2}, {"order": "parallel spins", "energy_meV_per_magnetic_atom": 0}]}, "ground_state": {"method": "r²SCAN", "program": "dft", "energy_above_hull_meV_per_atom": 27}, "notes_on_the_results": {"notes": ["By their coarse meshes of k-points, the list's energies can be several meV off.", "Spins are opposed in all of the Pd–Pd pairs at 3.87 Å and in none at 5.36 Å. The spins form alternating (1 0 −1) layers, 2.8 Å apart.", "This is the lowest state found from 15 collinear starts. The list's distances and energies, per Pd, are from rougher runs with fewer k-points, on one structure close to the final one. With the two compared states relaxed and with the full k-points, this state lies 27 meV per Pd below parallel spins. The list leaves out further states, from −0.6 up.", "Without a U, the gap in r²SCAN of a compound with moments on an open d shell can be several times too narrow."]}}